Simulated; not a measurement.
{"formula": "MoO(PO4)", "space_group": "P4/n", "property": "dielectric response", "method": {"name": "r²SCAN+U+rVV10 (U = 2.7 eV on Mo) finite displacements for the vibrations and the Born charges, by forces and Berry phases, and HSE06 perturbation theory for the electronic permittivity, at 0 K, in its magnetic order", "program": "dft", "known_error": "In our tests of this method on magnetic insulators in which HSE06 gave a value, most of them with a U, the electronic permittivity was typically 5% from the measured one (12 crystals, whose mean errors reached 10%), and the static one typically 7% (15, many measured at room temperature, whose mean errors reached 21%), but no tested crystal had a moment on a 4d or 5d metal."}, "notes": ["Perturbation theory here doesn't take r²SCAN with spin, so the electronic permittivity is HSE06's, on the same structure.", "The indices and the reflectance, at normal incidence, hold well below the gap and above the vibrations, and the polarisability is by Clausius and Mossotti's relation. A single permittivity is a mean over directions, and the single index and the reflectance follow from the mean electronic permittivity. The principal indices are listed lowest first, and the birefringence is their spread.", "Tensors have x along a and y in the plane of a and b, and a Born tensor is that of the atom at its site's listed position, with a row for each direction of the field. An element's sites are numbered in the structure's order.", "The listed frequencies are harmonic, at Γ and transverse, with each degenerate set given once. Stability away from Γ wasn't calculated.", "The remaining notes are on the crystal's structure and ground state.", "r²SCAN+U+rVV10 can choose the wrong magnetic order, or give one to a crystal that really has none.", "A U can give moments to a compound with one d electron that really has none, as it does the metal SrVO₃, and VO₂, whose ions really pair."], "caution": "The crystal's structure or ground state is in some doubt; see the notes after the results.", "structure": {"origin_choice": 2, "cell": {"a": 6.181, "c": 4.16}, "sites": [["Mo", "2c", 0.25, 0.25, 0.3081], ["P", "2a", 0.25, 0.75, 0], ["O", "2c", 0.25, 0.25, 0.713], ["O", "8g", 0.0578, 0.6863, 0.7879]], "relaxed_in": "r²SCAN+U+rVV10 (U = 2.7 eV on Mo)", "starting_structure": "a calculated one from the Materials Project"}, "values": {"static_permittivity": 8.27, "electronic_permittivity": 3.84, "ionic_permittivity": 4.43, "refractive_index": 1.96, "principal_refractive_indices": [1.918, 1.979, 1.979], "birefringence": 0.061, "reflectance_below_the_gap": 0.105, "electronic_polarisability_Å3_per_formula_unit": 9.22, "static_permittivity_tensor": [[9.31, 0, 0], [0, 9.31, 0], [0, 0, 6.18]], "electronic_permittivity_tensor": [[3.92, 0, 0], [0, 3.92, 0], [0, 0, 3.68]], "born_charges_e": [{"site": "Mo", "mean": 5.32, "tensor": [[5.31, -0.4, 0], [0.4, 5.31, 0], [0, 0, 5.34]]}, {"site": "P", "mean": 4.77, "tensor": [[5.2, 1.03, 0], [-1.03, 5.2, 0], [0, 0, 3.91]]}, {"site": "O1", "mean": -1.68, "tensor": [[-0.71, 0.08, 0], [-0.08, -0.71, 0], [0, 0, -3.6]]}, {"site": "O2", "mean": -2.1, "tensor": [[-3.76, -0.14, -1.15], [0.22, -1.13, 0.01], [-0.74, -0.15, -1.41]]}], "infrared_active_frequencies_cm-1": [220, 255, 290, 370, 378, 588, 615, 916, 1003, 1142], "permittivity_that_each_adds": [0.1, 0.26, 0.4, 1.89, 0.03, 0.18, 0.13, 0.32, 1.01, 0.09], "other_optical_frequencies_cm-1": [133, 152, 182, 216, 249, 287, 297, 355, 440, 442, 455, 603, 621, 917, 1013, 1022, 1057, 1072], "highest_polar_longitudinal_frequency_cm-1": 1212}, "ground_state": {"method": "r²SCAN+U+rVV10", "program": "dft", "energy_above_hull_meV_per_atom": 0, "magnetic_order": "ferromagnetic", "kind_of_order_is_decided_in_this_method": false}, "notes_on_the_results": {"notes": ["Of the 4.43 that the ions add to the mean permittivity, 1.89 comes from the vibration at 370 cm⁻¹ (kinetic energy 58% O and 34% Mo), 1.01 from that at 1003 cm⁻¹ (63% O and 37% P) and 0.40 from that at 290 cm⁻¹ (92% O). The lowest vibration that adds 0.1 or more is at 220 cm⁻¹ (95% O), and adds 0.10. The polar vibrations' mean frequency, weighted by what each adds and taken over inverse squares, is 403 cm⁻¹.", "The lowest optical vibration's kinetic energy is 55% Mo and 38% O, and the highest one's 72% O and 28% P.", "The structure's symmetry forbids piezoelectricity.", "For comparison, the crystal was relaxed again and calculated wholly in PBEsol, with a U of 4.38 eV on Mo, without dispersion forces. Its volume there is 2.9% larger. That gives a mean electronic permittivity of 4.19 and a static one of 8.50, with the lowest vibration at 124 cm⁻¹. That relaxation, and any run in PBEsol with phonons or Berry phases, count in this record's times, but not in its values.", "The remaining notes are on the crystal's structure and ground state.", "The magnetic order is undecided, since the lowest states are too close to rank with confidence.", "The gap depends on the order: in r²SCAN+U+rVV10 and on the same k-points, another state, with opposed spins and no net moment, has a gap that is 0.25 eV wider.", "The gap in r²SCAN+U+rVV10 may be too narrow, but a U on Mo or W can also open a gap in a crystal that is really a metal."]}, "run_times": {"this_property": ["r²SCAN+U+rVV10 finite-difference Γ-point phonons with their ground state (14 atoms, 90 k-points, spin-polarised): 4.2 min on 16 vCPUs (AMD EPYC).", "r²SCAN+U+rVV10 single point with Berry-phase polarisation, 15 runs (14 atoms, 175 k-points, spin-polarised): 18 to 51 s each on 16 vCPUs (AMD EPYC), summing to 8.8 min.", "HSE06 single point (14 atoms, 24 k-points, spin-polarised): 40 s on 16 vCPUs (AMD EPYC).", "HSE06 DFPT permittivity and Born charges with their ground state (14 atoms, 24 k-points, 96-point k-mesh for the field's response in a reduced basis, 12-point k-mesh for the exact exchange in that response, spin-polarised): 33 min on 16 vCPUs (AMD EPYC).", "PBEsol+U single point, 5 runs (14 atoms, spin-polarised): from 3 s (45 k-points, light settings) to 20 s (216 k-points) on 4 vCPUs (AMD EPYC), summing to 40 s.", "PBEsol+U search for the lowest filling of the orbitals, 2 runs (14 atoms, 16 k-points, spin-polarised, light settings): 3 to 11 s each on 4 vCPUs (AMD EPYC).", "PBEsol+U relaxation (14 atoms, 54 k-points, spin-polarised, 9 steps): 55 s on 4 vCPUs (AMD EPYC).", "PBEsol+U single point with band energies (14 atoms, 216 k-points, bands at 71 k-points, spin-polarised): 11 s on 16 vCPUs (AMD EPYC).", "PBEsol+U single point with band energies, 2 runs (14 atoms, 216 k-points, spin-polarised): 19 s (bands at 10 k-points) and 22 s (bands at 19 k-points) on 4 vCPUs (AMD EPYC).", "PBEsol+U DFPT Γ-point phonons, permittivity and Born charges with their ground state (14 atoms, 90 k-points, spin-polarised): 2.3 min on 16 vCPUs (AMD EPYC).", "Together these used 13 vCPU-hours."]}}